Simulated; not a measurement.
{"property": "core-level binding energies and their shifts (XPS)", "surface": "bare Co(0001)", "species": "XeF2 (xenon difluoride), after a reaction on the surface. It is split into Xe (with no bond to the surface) and 2 × F (bonded to the surface's Co). Within the adsorbate 2 Xe–F bonds opened.", "structure_from": "r²SCAN+rVV10 in our DFT code relaxed it, after a search with a learned potential. That search was for the whole adsorbate and met this product on the way, so other products may lie lower, and the barrier to it wasn't calculated. In that functional it lies at -6.20 eV from the clean slab and the free adsorbate.", "series": ["Core levels of the products of the adsorption of fluorinating gases on bare Co(0001), changing the gas", "Core levels of the products of the adsorption of XeF2 on the close-packed faces of bare metals, changing the metal", "Core levels of the products of the adsorption of XeF2 on the metals, nitrides and oxides that meet in selective deposition, changing the surface"], "slab": "The slab was cut from the bulk crystal, with 4 atomic layers. The lowest 2 are held at the bulk's places. Here its cell has 64 Co, Xe and 2 F in all, on 0.84 nm², which makes 1.19 of the added species per nm².", "definition": "A binding energy is the energy that takes one electron out of that atom's core shell, with the other electrons relaxed and the nuclei held, as in the main line of an X-ray photoelectron spectrum (XPS). It counts from the Fermi level. For a shift from a gas, the clean face's work function is added. A shift is this line less the other, so that a positive one is a higher binding energy. Its initial-state part is the change in the depth of the shell's Kohn–Sham level without a hole, and its final-state part is the rest, which is negative where the hole is better screened. Satellites, multiplets and vibrations are left out.", "method": "Plane-wave PAW DFT in VASP 6.6.1, in r²SCAN, RPBE and PBEsol, all on that one structure, with a cutoff of 450 eV, real-space projectors, Gaussian smearing of 0.15 eV, a shifted 3×3 mesh, and the Coulomb kernel cut off across the vacuum. The PAW files are Co, Xe_GW and F. Each energy is the difference of two self-consistent total energies, with and without the hole (ΔSCF). The hole is spherical and has no spin, and the rest of the core is frozen. The runs are spin-polarised, with a free moment. The electron goes to the Fermi level. Our own classical correction, for a charge and its mirror image with the calculated dipole, takes out the repulsion of the hole's periodic images. Charges are Bader's, from critic2, and count the hole's own. They're only a rough guide to a shift, since a hole makes its atom's basin swell, and the border between two atoms of one element moves easily. So a species' gain of Bader electrons overstates what the hole draws from the slab, most of all where its atom is bonded to the surface. A bond here is a distance within about 0.4 Å of the sum of two covalent radii.", "scale": "The calculation gives only differences, so each functional is made to match one measured line of each element, which no shift depends on: F 1s at 694.31 eV in HF gas (as given by Beach, 1985); Xe 3d5/2 at 676.7 eV in Xe gas (as given by Schippers et al., 2014); Co 2p3/2 at 778.06 eV from the Fermi level in CoTe₂ (as given by Shelke et al., 2025).", "known_errors": "Our lab check was on faces of metals, clean and with atoms or small molecules. r²SCAN missed 19 measured shifts of the substrate's own top atoms by 0.07 eV on average, or 20% of their mean size (RPBE by 0.06 eV and PBEsol by 0.06 eV), and by 0.1 at most, and had the right sign in 15 of the 15 of 0.2 eV or more. It missed 34 binding energies by 0.20 eV on average, or 0.05% (RPBE by 0.26 eV and PBEsol by 0.27 eV), and by 0.7 at most. In a change of those from one species or surface to another it missed by 0.29 eV, or 23% of the changes' mean size. That met our own marks. It had no case like this one, with such a species on this sort of substrate, so these values' errors may be larger. The scale of Co is set in a metallic crystal, and carries over to other materials less well. On such scales r²SCAN's binding energies of gases were off from measurements by -0.1 to +0.1 eV for Sn, -1.2 to -0.3 eV for Ti, -1.1 to -0.3 eV for Cr, +0.3 to +0.4 eV for Fe and +0.2 to +0.9 eV for Co (at most 0.3%), and no other element was tested. A distance between such a line and another element's has that error too, and shifts between like compounds should be surer. On the molecules by which we chose the PAW files, r²SCAN's shifts differed on average from those of all-electron PySCF, whose whole core relaxes, by 0.03 eV for F (3%; 8 molecules; 0.01 eV in the final-state part alone), 0.04 eV for Xe (1%; 2 molecules; 0.05 eV in the final-state part alone) and 0.04 eV for Co (5%; 2 molecules; 0.17 eV in the final-state part alone). In tests on Al, Cu or Ru, a line moved by 0.02 eV on average and 0.07 at most with the holes twice as far apart, at the same coverage (6 holes, in PBEsol); by 0.01 eV on average and 0.02 at most with a finer k-mesh (6 holes, in PBEsol); by 0.04 eV on average and 0.14 at most with a cutoff of 600 eV and exact projectors (6 holes, in r²SCAN). At the top of a tall species the holes' distance moved one by 0.11 eV. No thicker slab of a metal was tested. No shift of a surface species from a free molecule was checked against measurements, and such a one also has the error of the face's vacuum level. The lines are for this coverage, and include the field of the species in the other cells. In three PBEsol tests outside metals, a quarter of the coverage moved a line by 0.14 to 0.37 eV, or 14 to 27% of the species' change to the vacuum level. A line also depends on its structure: bonds 0.02 Å shorter moved one molecule's Hf 4f by 0.22 eV.", "substrate": {"about": "Its own lines are of a hole in a supercell of 36 atoms of the bulk crystal, at the slab's calculated lattice. The scales' crystals have lattices of their own, so even a pure metal's line can differ a little from the one that sets its scale.", "binding_energy_eV": {"Co 2p3/2": {"r²SCAN": 778.42, "RPBE": 778.29, "PBEsol": 778.35}}, "clean_face's_work_function_eV": {"r²SCAN": 5.01, "RPBE": 4.78, "PBEsol": 5.1}, "work_function_with_the_species_in_r²SCAN_eV": 4.89}, "lines": [{"line": "F 1s", "atom": "F1", "which_is": "F, bonded to 3 Co of the surface", "atoms_like_it_with_itself": 2, "bond_lengths_ang": {"surface Co": [2.0, 2.02, 2.06]}, "height_over_the_clean_face's_outermost_heavy_atom_ang": 1.5, "binding_energy_eV": {"r²SCAN": 683.78, "RPBE": 683.76, "PBEsol": 683.86}, "shifts": [{"from": "free XeF2's F bonded to Xe", "eV": {"r²SCAN": -2.55, "RPBE": -2.73, "PBEsol": -2.5}, "initial-state_part_in_r²SCAN_eV": 0.31, "final-state_part_in_r²SCAN_eV": -2.86}], "in_r²SCAN": {"bader_charge_without_and_with_the_hole_e": [-0.7, -0.05], "species'_gain_of_bader_electrons_with_the_hole": 0.39, "correction_for_the_hole's_images_already_included_eV": 0.0}}, {"line": "Xe 3d5/2", "atom": "Xe2", "which_is": "Xe (which has no bond to the surface)", "atoms_like_it_with_itself": 1, "height_over_the_clean_face's_outermost_heavy_atom_ang": 3.3, "binding_energy_eV": {"r²SCAN": 669.97, "RPBE": 670.09, "PBEsol": 669.9}, "shifts": [{"from": "free XeF2's Xe bonded to 2 F", "eV": {"r²SCAN": -4.63, "RPBE": -4.59, "PBEsol": -4.47}, "initial-state_part_in_r²SCAN_eV": -2.57, "final-state_part_in_r²SCAN_eV": -2.06}], "in_r²SCAN": {"bader_charge_without_and_with_the_hole_e": [0.03, 0.84], "species'_gain_of_bader_electrons_with_the_hole": 0.25, "correction_for_the_hole's_images_already_included_eV": -0.23}}, {"line": "Co 2p3/2", "atom": "Co3", "which_is": "surface Co bonded to 9 Co, and to 2 F of the species", "atoms_like_it_with_itself": 1, "bond_lengths_ang": {"Co": "2.44 to 2.60", "species F": [2.06, 2.06]}, "height_over_the_clean_face's_outermost_heavy_atom_ang": 0.1, "doubt": "The atom has a moment, so its measured line is split by the hole's spin, and this is only about the mean of those parts.", "binding_energy_eV": {"r²SCAN": 778.35, "RPBE": 778.1, "PBEsol": 778.14}, "shifts": [{"from": "the substrate's own line", "eV": {"r²SCAN": -0.06, "RPBE": -0.2, "PBEsol": -0.21}, "initial-state_part_in_r²SCAN_eV": -0.2, "final-state_part_in_r²SCAN_eV": 0.14}], "in_r²SCAN": {"bader_charge_without_and_with_the_hole_e": [0.36, 0.2], "moment_without_and_with_the_hole_muB": [2.03, 0.68], "correction_for_the_hole's_images_already_included_eV": 0.0}}, {"line": "Co 2p3/2", "atom": "Co4", "which_is": "surface Co bonded to 9 Co, and to F of the species", "atoms_like_it_with_itself": 4, "bond_lengths_ang": {"Co": "2.40 to 2.60", "species F": [2.02]}, "height_over_the_clean_face's_outermost_heavy_atom_ang": 0.1, "doubt": "The atom has a moment, so its measured line is split by the hole's spin, and this is only about the mean of those parts.", "binding_energy_eV": {"r²SCAN": 778.31, "RPBE": 778.11, "PBEsol": 778.15}, "shifts": [{"from": "the substrate's own line", "eV": {"r²SCAN": -0.11, "RPBE": -0.19, "PBEsol": -0.2}, "initial-state_part_in_r²SCAN_eV": -0.17, "final-state_part_in_r²SCAN_eV": 0.06}], "in_r²SCAN": {"bader_charge_without_and_with_the_hole_e": [0.2, 0.06], "moment_without_and_with_the_hole_muB": [1.95, 0.6], "correction_for_the_hole's_images_already_included_eV": 0.0}}], "agreement_of_the_functionals": {"shifts_whose_sign_they_agree_on": 3, "shifts_whose_sign_they_disagree_on": 0, "other_shifts_within_0.1_eV_of_zero_in_one_or_more": 1, "their_mean_span": "0.16 eV, or 8% of the shifts' mean size"}, "clean_face's_top_atoms'_binding_energies_in_r²SCAN_eV": ["Co bonded to 9 Co, 0.0 Å deep: 778.28", "Co bonded to 12 Co, 1.9 Å deep: 778.47"], "structure": {"about": "In Å, with z along the outward normal. The atoms with lines are numbered, and the rest of the species and the slab's nearest atoms follow.", "cell_ang": [[9.853, 0.0, 0.0], [-4.927, 8.533, 0.0], [0.0, 0.0, 20.0]], "atoms": ["F1 0.00 0.00 0.00", "Xe2 3.90 3.89 1.79", "Co3 -0.04 1.58 -1.33", "Co4 1.29 -0.65 -1.41", "F 1.35 2.33 0.00", "Co -1.26 -0.62 -1.42", "Co 1.25 3.74 -1.43", "Co 2.55 1.53 -1.41", "Co 2.49 -2.72 -1.49", "Co 1.24 -1.99 -3.40", "Co 2.46 0.13 -3.38", "Co 3.72 -0.59 -1.50", "Co -2.48 1.56 -1.50", "Co -1.24 3.70 -1.50", "Co 0.02 0.14 -3.35", "Co -1.20 2.25 -3.39", "Co 0.02 -2.75 -1.51", "Co 1.24 2.25 -3.35", "Co -1.18 -4.83 -1.47", "Co 3.71 -2.01 -3.42", "Co -1.21 -2.00 -3.41", "Co -2.44 0.12 -3.40", "Co 0.02 4.39 -3.40"]}, "run_times": ["the ground state of a slab in VASP, in PBEsol and then RPBE and then r²SCAN (67 atoms): 4,672 s on 16 vCPUs (AMD EPYC).", "a core hole of a slab in VASP, in PBEsol and then RPBE and then r²SCAN, 4 runs (67 atoms): 3,482 to 7,301 s each on 16 vCPUs (AMD EPYC, Intel Xeon)."]}